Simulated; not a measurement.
{"formula": "KCuAu2S2", "space_group": "C2/m", "property": "Mössbauer parameters", "of": {"nucleus": "197Au"}, "method": {"name": "r²SCAN+rVV10", "program": "dft", "known_error": "Those of linear gold(I) were 11 to 38% too small, and those of square-planar gold(III) up to 1.9 mm/s off, most of all where the measured one is near zero."}, "notes": ["Spin–orbit coupling is left out, which can move the gradients at and beside Au. In our tests it moved some heavy elements' by next to nothing, and Bi's in Bi₂Se₃ by over half.", "The remaining notes are on the crystal's structure and ground state.", "r²SCAN+rVV10 puts Cu's and Ag's filled d levels too high, so such a compound's gap is typically 0.6 to 1.1 eV too narrow, and can close.", "With spin–orbit coupling a gap in r²SCAN+rVV10 is usually too narrow, so it needn't be nearer the real one than the gap without."], "values": {"sites": {"Au": {"isomer_shift_mm_per_s": null, "quadrupole_splitting_mm_per_s": -4.67, "Vzz_1e21_V_per_m2": -44.0, "asymmetry": 0.1, "Vzz_axis": "towards a neighbouring S"}}}, "structure": {"cell": {"a": 9.182, "b": 6.039, "c": 5.219, "beta": 90.76}, "sites": [["K", "2a", 0, 0, 0], ["Cu", "2d", 0, 0.5, 0.5], ["Au", "4f", 0.25, 0.25, 0.5], ["S", "4i", 0.3377, 0, 0.1942]], "relaxed_in": "r²SCAN+rVV10", "starting_structure": "a guess, made by putting other elements into another crystal's structure, and relaxing or resizing it with learned potentials"}, "ground_state": {"method": "r²SCAN+rVV10", "program": "dft", "energy_above_hull_meV_per_atom": 34, "magnetic_order": "none"}, "notes_on_the_results": {"notes": ["The parameters are for atoms at rest. Velocities are for the γ ray of 77.3 keV. The splitting has the sign of eQVzz, for the ground level's tabulated quadrupole moment Q of +547 mb (Stone, IAEA, INDC(NDS)-0833, 2021).", "At Au the isomer shift comes out as +1.93 mm/s.", "By Löwdin's projections in the DFT code, Au's d orbitals hold 9.71 electrons, and dxy + dx²−y² − (dxz + dyz)/2 − dz² is +0.22, with z along the axis of Vzz. These counts move charge from anions to cations, so they compare only between sites with like neighbours, and to about 0.03 electron. A positive imbalance makes Vzz more positive, but uneven p orbitals, which aren't counted, often outweigh it.", "The isomer shift is against a source in Pt, from the density at the nucleus by a straight line that is fitted to the measured shifts of 12 sites. It misses those by nearly a fifth of their range, so the shift isn't given as a value."]}, "run_times": {"this_property": ["r²SCAN+rVV10 single point with electric field gradients (6 atoms, 240 k-points): 13 s on 4 vCPUs (Intel Xeon).", "r²SCAN+rVV10 single point (6 atoms, 240 k-points): 25 s on 4 vCPUs (Intel Xeon).", "Together these used 2.5 vCPU-minutes."]}}